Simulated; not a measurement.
{"material": "amorphous SiO₂/largely crystalline HfO₂ with an oxide layer of Mo, at 10.9×10¹⁴ cations/cm²", "family": "thinner and thicker dipole layers between amorphous silica and largely crystalline hafnia", "design": {"dopant": "Mo", "codopant": null, "share": 50, "cations": 12}, "added_cations_1e14_per_cm2": {"Mo": 10.88}, "method": "Learned potentials made this structure. NEP89 quenched the two films, and PET-MAD relaxed them, and then, with every mass set to 25 u, melted the middle of the stack at 5000 K, held it at 3200 K for 4.5 ps, cooled it to 1400 K in 9 ps and then to 100 K, and relaxed it. r²SCAN at 500 eV (PAW, Γ point, dipole correction) then relaxed it for up to 12 steps, towards 0.12 eV/Å. Atoms tagged 0 stayed where the potentials put them, and those tagged 2 moved as one body. The undoped stacks' and crystalline oxides' values were calculated beforehand in the DFT code, with the same PAW files. A threshold shift is the vacuum step of a blank, which is the same stack with a layer of HfO₂, less this stack's. The blank's layer has as many cations as this one. What HSE06 adds to the blank is taken from a blank with eight. No cell was tested for whether bonds still join the silica to the hafnia.", "check_against_measurements": "At this dose the method failed its check. With La, Al and Y, mean shifts from the blank were 0.37 V off, where predicting no shift gives 0.29, though the three came out in the measured order. From the stack with no layer, which wasn't the check's zero, they were 0.20 V off. The measured values were interpolated or scaled from other doses, and the other elements and quantities are unchecked at this one. No measured shift was compared for Mo.", "limits": "There is no silicon channel, gate metal or fixed charge, and the layer was put at the interface by hand. The potentials have no explicit long-range electrostatics. PET-MAD's energies favour large dipoles more than r²SCAN's do, so it probably exaggerates differences between layers. The slab's free faces can set its gap. The melt's height is fixed by an assumed volume for each oxide, which the added thickness mostly repeats.", "note": "This is one small glass. Its step scatters from glass to glass by 0.6 to 1.2 V, depending on the layer, so only the mean of many is a prediction. A state's shares are as the DFT code divides it among the atoms, and another division would give other shares.", "zero_of_the_shifts": "The blank only adds HfO₂ to HfO₂, which should shift nothing, yet its vacuum step lies 0.41 ± 0.05 V from that of the stack with no layer, for an unknown cause. So the zero of these shifts is unsure by about that much, and those from the blank were mostly more negative than the measured ones.", "threshold_shift_of_all_cells_V": {"mean": -0.455, "standard_error": 0.092, "cells": 126, "mean_from_the_stack_with_no_layer": -0.041}, "r2SCAN": {"vacuum_step_hafnia_less_silica_eV": -2.608, "slab_gap_eV": 2.002, "highest_filled_state_shares": {"O": 0.97, "Si": 0.0, "Hf": 0.0, "Mo": 0.03}, "lowest_empty_state_shares": {"O": 0.37, "Si": 0.0, "Hf": 0.04, "Mo": 0.59}, "threshold_shift_V": 0.762, "largest_force_left_eV_per_angstrom": 0.085, "dopants": {"Mo": {"effective_coordination_number": 3.69, "oxygen_bond_angstrom": 1.773, "share_of_its_oxygens_on_Si": 0.05, "share_of_its_oxygens_on_Hf": 0.33}}, "Si_O_Si_bridges": 47, "oxygens_on_one_Si": 2, "O_O_bonds": 0}, "structure_from_the_learned_potentials": {"cell_angstrom": [10.5, 10.5, 33.0], "elements": "O O Si O O O O Si Si O O Si O O O Si O O Si Si Si O O Si O O O Si O O Si Si O O O O O Si Si O O O Si Si O O Si O O Si O O O O O O O O O Si O Si Si O O O O Si Si O O Si O Hf O Hf O Hf Hf O O Hf Hf O O O O Hf O O O O O O O Hf O Hf O Hf O Hf O O Hf O O Hf O O O Hf O Hf O O O O O Hf O O O Hf O O O O Hf Hf O Hf Hf Hf O O O Hf O O O O O Hf O Mo O O O O O O O O O O O O Mo O O Mo O Mo O O O O O Mo O O O O O O O Mo O O O O O O Mo O Mo O Mo Mo Mo Mo", "tags": "011101000101001110010010000011001100010010101110111010100001101011110111112211121121222211222112111112122111222222221111121112121221121222211222111111111111111111111111111111111111111111111111", "positions_angstrom": [[2.293, 9.936, 7.2], [7.94, 0.485, 9.831], [5.085, 7.423, 12.062], [3.036, 4.977, 10.982], [10.026, 10.475, 7.405], [9.373, 6.365, 12.313], [7.614, 9.796, 6.096], [3.198, 8.731, 6.606], [0.568, 2.601, 8.673], [3.761, 1.001, 12.508], [9.346, 1.275, 5.308], [3.25, 9.965, 12.592], [1.461, 1.271, 8.681], [9.196, 4.045, 5.44], [5.536, 2.829, 12.086], [6.323, 5.973, 9.77], [9.031, 5.049, 17.163], [6.15, 9.936, 8.252], [1.002, 10.329, 8.1], [6.806, 3.632, 11.5], [3.392, 6.002, 7.482], [3.493, 7.612, 7.758], [7.263, 4.851, 12.44], [0.441, 7.893, 5.805], [5.853, 1.203, 6.29], [0.282, 7.858, 7.447], [1.754, 5.787, 7.548], [6.083, 5.442, 6.747], [7.716, 6.519, 10.401], [5.382, 0.54, 10.636], [0.398, 6.431, 8.257], [9.341, 2.633, 6.229], [6.297, 4.377, 10.126], [3.698, 2.585, 10.228], [2.081, 8.043, 5.534], [0.166, 2.857, 7.131], [4.703, 9.292, 6.124], [3.069, 3.993, 9.72], [6.062, 10.117, 6.636], [10.09, 9.16, 5.224], [2.337, 4.5, 13.52], [6.029, 2.026, 8.751], [2.729, 5.627, 12.427], [9.2, 10.286, 6.0], [0.759, 9.474, 9.437], [1.53, 3.746, 9.267], [0.515, 9.848, 10.99], [9.614, 5.577, 7.662], [10.094, 0.656, 11.278], [4.564, 1.768, 11.346], [9.717, 2.518, 9.525], [6.267, 6.156, 8.19], [4.078, 6.422, 12.855], [4.55, 5.86, 6.281], [1.979, 9.937, 11.623], [10.116, 6.56, 5.294], [7.469, 5.895, 5.974], [5.995, 3.833, 6.751], [8.076, 2.392, 7.209], [6.388, 0.569, 9.39], [4.418, 8.898, 12.159], [9.087, 5.544, 6.085], [8.945, 1.547, 10.552], [3.85, 4.76, 8.452], [10.264, 8.558, 11.573], [1.482, 6.647, 12.217], [5.174, 6.864, 10.519], [0.107, 6.992, 11.45], [6.465, 2.39, 7.233], [8.005, 2.551, 11.393], [0.303, 6.545, 9.864], [7.788, 6.328, 12.03], [5.23, 8.305, 15.133], [6.47, 8.624, 22.315], [4.722, 0.461, 25.766], [8.214, 1.723, 27.345], [3.06, 8.786, 20.73], [9.984, 3.316, 22.407], [2.998, 3.332, 22.49], [6.46, 2.874, 27.774], [1.242, 7.322, 22.057], [8.235, 0.693, 23.643], [9.96, 4.309, 26.243], [4.726, 2.141, 22.079], [4.721, 5.711, 25.761], [9.967, 0.433, 27.719], [1.211, 0.467, 25.762], [4.716, 6.971, 27.342], [1.233, 4.542, 22.136], [1.154, 9.776, 22.247], [9.97, 8.124, 27.772], [8.217, 8.439, 25.959], [4.719, 8.438, 25.954], [6.52, 7.112, 23.766], [1.349, 4.349, 18.687], [4.715, 1.723, 27.345], [2.99, 1.83, 23.879], [4.7, 6.087, 23.685], [1.528, 1.961, 14.494], [5.109, 1.256, 20.167], [6.542, 1.898, 23.815], [1.212, 1.724, 27.344], [5.287, 7.586, 17.921], [1.211, 3.191, 25.953], [1.213, 6.974, 27.339], [3.097, 9.787, 23.841], [9.652, 0.446, 19.56], [8.209, 5.945, 23.638], [6.471, 0.433, 27.717], [4.714, 3.185, 25.95], [2.964, 5.681, 27.704], [9.967, 9.561, 26.246], [8.21, 5.717, 25.762], [2.963, 4.304, 26.24], [8.212, 3.19, 25.955], [1.206, 5.714, 25.759], [8.273, 2.0, 21.852], [4.383, 5.066, 19.125], [6.481, 4.619, 24.125], [9.928, 8.576, 22.411], [2.862, 7.062, 23.881], [2.964, 8.121, 27.77], [1.265, 2.07, 21.981], [1.227, 0.737, 23.619], [9.983, 4.57, 24.1], [6.465, 5.682, 27.718], [9.965, 9.857, 24.122], [6.464, 8.123, 27.776], [4.803, 0.696, 23.602], [6.47, 9.557, 26.248], [8.222, 0.466, 25.764], [6.465, 3.416, 22.448], [1.183, 5.904, 23.653], [6.463, 4.308, 26.245], [8.231, 4.494, 22.221], [9.962, 2.875, 27.772], [2.964, 0.432, 27.713], [8.216, 6.971, 27.346], [2.963, 2.873, 27.77], [6.427, 9.84, 24.101], [5.248, 10.285, 21.823], [1.216, 8.441, 25.948], [9.961, 5.683, 27.714], [2.967, 9.557, 26.245], [0.563, 7.039, 17.404], [8.104, 3.587, 16.14], [6.282, 3.119, 20.322], [10.32, 3.491, 13.032], [2.928, 4.579, 24.128], [6.974, 0.654, 19.808], [4.572, 7.731, 22.382], [4.871, 2.126, 18.326], [9.772, 8.412, 20.352], [6.883, 9.761, 17.111], [8.399, 2.54, 18.29], [2.898, 9.122, 16.988], [6.885, 2.161, 15.946], [3.073, 2.891, 20.37], [6.972, 8.949, 15.382], [4.118, 3.248, 15.779], [2.744, 9.618, 14.088], [0.927, 3.516, 14.306], [9.967, 1.858, 23.816], [2.706, 8.458, 22.329], [8.232, 7.207, 21.913], [4.723, 4.662, 22.25], [4.783, 10.027, 19.046], [7.629, 4.633, 14.945], [0.938, 4.737, 15.955], [8.526, 1.656, 19.789], [6.649, 8.382, 20.279], [2.65, 7.037, 15.322], [8.051, 7.781, 18.327], [1.42, 1.562, 18.662], [8.09, 7.687, 15.367], [9.943, 7.094, 23.82], [6.458, 4.302, 17.398], [3.378, 8.548, 15.48], [9.641, 2.971, 15.566], [7.45, 10.097, 14.242], [10.075, 3.031, 20.318], [9.748, 5.868, 19.489], [8.242, 9.771, 22.248], [6.646, 7.37, 12.631], [0.259, 5.4, 17.463], [4.549, 0.539, 15.886], [1.381, 2.849, 19.713], [7.009, 5.765, 19.848], [5.978, 4.546, 19.08], [6.087, 8.897, 18.59], [8.618, 7.142, 19.843], [5.076, 2.05, 16.478]]}, "structure_after_r2SCAN": {"cell_angstrom": [10.5, 10.5, 33.0], "elements": "O O Si O O O O Si Si O O Si O O O Si O O Si Si Si O O Si O O O Si O O Si Si O O O O O Si Si O O O Si Si O O Si O O Si O O O O O O O O O Si O Si Si O O O O Si Si O O Si O Hf O Hf O Hf Hf O O Hf Hf O O O O Hf O O O O O O O Hf O Hf O Hf O Hf O O Hf O O Hf O O O Hf O Hf O O O O O Hf O O O Hf O O O O Hf Hf O Hf Hf Hf O O O Hf O O O O O Hf O Mo O O O O O O O O O O O O Mo O O Mo O Mo O O O O O Mo O O O O O O O Mo O O O O O O Mo O Mo O Mo Mo Mo Mo", "tags": "011101000101001110010010000011001100010010101110111010100001101011110111112211121121222211222112111112122111222222221111121112121221121222211222111111111111111111111111111111111111111111111111", "positions_angstrom": [[2.293, 9.936, 7.2], [7.946, 0.494, 9.84], [5.13, 7.451, 12.03], [3.07, 4.966, 10.989], [10.026, 10.475, 7.405], [9.393, 6.333, 12.317], [7.614, 9.796, 6.096], [3.198, 8.731, 6.606], [0.568, 2.601, 8.673], [3.756, 1.016, 12.476], [9.346, 1.275, 5.308], [3.297, 9.973, 12.618], [1.461, 1.271, 8.681], [9.196, 4.045, 5.44], [5.558, 2.821, 12.076], [6.35, 5.968, 9.766], [9.568, 5.02, 17.349], [6.15, 9.936, 8.252], [1.002, 10.329, 8.1], [6.834, 3.632, 11.515], [3.392, 6.002, 7.482], [3.493, 7.612, 7.758], [7.262, 4.853, 12.477], [0.441, 7.893, 5.805], [5.853, 1.203, 6.29], [0.282, 7.858, 7.447], [1.754, 5.787, 7.548], [6.083, 5.442, 6.747], [7.744, 6.5, 10.405], [5.397, 0.538, 10.633], [0.398, 6.431, 8.257], [9.341, 2.633, 6.229], [6.33, 4.376, 10.139], [3.711, 2.584, 10.212], [2.081, 8.043, 5.534], [0.166, 2.857, 7.131], [4.703, 9.292, 6.124], [3.073, 3.991, 9.714], [6.062, 10.117, 6.636], [10.09, 9.16, 5.224], [2.509, 4.535, 13.575], [6.029, 2.026, 8.751], [2.788, 5.642, 12.42], [9.2, 10.286, 6.0], [0.819, 9.488, 9.463], [1.532, 3.743, 9.281], [0.532, 9.826, 11.016], [9.614, 5.577, 7.662], [10.103, 0.635, 11.293], [4.582, 1.773, 11.322], [9.727, 2.508, 9.539], [6.267, 6.156, 8.19], [4.115, 6.472, 12.838], [4.55, 5.86, 6.281], [1.955, 9.872, 11.755], [10.116, 6.56, 5.294], [7.469, 5.895, 5.974], [5.995, 3.833, 6.751], [8.076, 2.392, 7.209], [6.398, 0.571, 9.383], [4.464, 8.925, 12.143], [9.087, 5.544, 6.085], [8.959, 1.539, 10.567], [3.85, 4.76, 8.452], [10.266, 8.525, 11.563], [1.494, 6.604, 12.234], [5.206, 6.881, 10.499], [0.124, 6.961, 11.451], [6.465, 2.39, 7.233], [8.046, 2.559, 11.428], [0.319, 6.522, 9.868], [7.809, 6.318, 12.032], [5.433, 8.219, 15.294], [7.186, 8.534, 22.526], [5.452, 0.358, 25.971], [8.944, 1.62, 27.55], [3.738, 8.537, 20.924], [10.689, 3.198, 22.61], [3.718, 3.215, 22.696], [7.19, 2.771, 27.979], [1.94, 7.198, 22.279], [8.951, 0.588, 23.85], [10.691, 4.206, 26.448], [5.452, 2.039, 22.316], [5.452, 5.608, 25.966], [10.698, 0.329, 27.924], [1.941, 0.363, 25.967], [5.446, 6.867, 27.547], [1.946, 4.415, 22.33], [1.908, 9.657, 22.445], [10.7, 8.021, 27.977], [8.948, 8.336, 26.164], [5.449, 8.335, 26.159], [7.249, 7.006, 23.975], [1.978, 4.213, 18.906], [5.445, 1.62, 27.55], [3.698, 1.724, 24.086], [5.432, 5.97, 23.89], [1.782, 1.932, 14.453], [5.713, 1.174, 20.368], [7.263, 1.794, 24.039], [1.942, 1.621, 27.549], [5.903, 7.468, 18.208], [1.941, 3.087, 26.158], [1.944, 6.871, 27.544], [3.815, 9.671, 24.066], [10.242, 0.357, 19.626], [8.93, 5.844, 23.832], [7.201, 0.33, 27.922], [5.444, 3.082, 26.155], [3.694, 5.578, 27.909], [10.697, 9.458, 26.451], [8.94, 5.613, 25.967], [3.693, 4.201, 26.445], [8.942, 3.086, 26.16], [1.936, 5.611, 25.964], [8.95, 1.897, 22.06], [4.984, 5.034, 19.48], [7.201, 4.511, 24.324], [10.661, 8.463, 22.604], [3.574, 6.951, 24.075], [3.695, 8.018, 27.975], [1.972, 1.942, 22.183], [1.948, 0.614, 23.82], [10.709, 4.457, 24.3], [7.195, 5.578, 27.923], [10.703, 9.747, 24.318], [7.195, 8.02, 27.981], [5.517, 0.589, 23.82], [7.2, 9.453, 26.453], [8.952, 0.363, 25.969], [7.19, 3.294, 22.657], [1.889, 5.785, 23.848], [7.193, 4.205, 26.45], [8.953, 4.39, 22.42], [10.692, 2.772, 27.977], [3.695, 0.329, 27.918], [8.946, 6.868, 27.551], [3.694, 2.77, 27.975], [7.153, 9.737, 24.309], [5.903, 10.157, 22.06], [1.947, 8.338, 26.153], [10.691, 5.579, 27.919], [3.698, 9.454, 26.45], [1.21, 6.877, 17.626], [8.52, 3.705, 16.296], [6.927, 3.061, 20.52], [10.496, 3.535, 13.206], [3.649, 4.47, 24.329], [7.586, 0.591, 20.027], [5.297, 7.625, 22.622], [5.464, 1.983, 18.525], [10.469, 8.336, 20.538], [7.35, 9.686, 17.305], [8.969, 2.51, 18.523], [3.199, 9.098, 17.081], [7.305, 2.26, 16.123], [3.78, 2.704, 20.58], [7.118, 9.012, 15.499], [4.453, 3.065, 16.072], [2.975, 9.659, 14.18], [1.18, 3.495, 14.406], [10.681, 1.748, 24.015], [3.439, 8.318, 22.548], [8.957, 7.114, 22.118], [5.44, 4.556, 22.459], [5.384, 9.906, 19.341], [8.078, 4.73, 15.07], [1.43, 4.569, 16.188], [9.148, 1.571, 19.967], [7.387, 8.343, 20.493], [2.793, 7.052, 15.385], [8.686, 7.721, 18.507], [2.076, 1.444, 18.869], [8.277, 7.809, 15.306], [10.654, 6.987, 24.035], [7.005, 4.343, 17.667], [3.58, 8.533, 15.54], [10.01, 2.984, 15.718], [7.459, 10.193, 14.352], [10.764, 2.869, 20.525], [10.34, 5.766, 19.699], [8.969, 9.671, 22.462], [6.679, 7.384, 12.614], [0.827, 5.258, 17.705], [5.12, 0.399, 16.047], [2.064, 2.718, 19.931], [7.632, 5.753, 20.133], [6.587, 4.547, 19.371], [6.697, 8.811, 18.811], [9.271, 7.108, 20.029], [5.546, 1.936, 16.673]]}, "run_times": ["melt and quench of 2 cells with the learned potential PET-MAD, 64 runs (192 atoms): 2,609 to 7,186 s each on 4 vCPUs (AMD EPYC, Intel Xeon).", "r²SCAN relaxation, 127 runs (192 atoms): 134 to 1,825 s each on 16 vCPUs (AMD EPYC, Intel Xeon).", "HSE06 single point, 4 runs (192 atoms): 673 to 874 s each on 16 vCPUs (AMD EPYC)."]}